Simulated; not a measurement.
{"formula": "Y3Al5O12", "space_group": "Ia-3d", "property": "a dopant's or impurity's charge states, levels and formation energy", "of": {"defect": "Zn on Y's site"}, "series": ["Guests on Y's site in Y3Al5O12 (Ia-3d)", "Zn on Y's site in different crystals"], "results": {"r²SCAN": {"method": {"name": "r²SCAN supercell at one k-point, searched from several starting structures in PBEsol, corrected for its size, and set against HSE06's band edges, with the energies of the states that are stable or nearly so from a larger supercell of 160 atoms", "program": "VASP 6.6.1 for the supercells and the alignment of the band edges, and our DFT code for the host's permittivities, gap in HSE06 and competing phases, with our own scripts for the search, the relaxations and the size correction", "known_error": "As it's run here, 23 levels of single acceptors were 0.20 eV from measured ones on average, or 48% of their mean depth, and mostly too deep. It gave no value for 1 more, which may be the harder ones. The tests of the method as it's run here weren't blind: the calculation, and our rules for which values count, were refined after results on those cases had been seen, though nothing was fitted to them. With earlier builds and no larger supercell, a blind test missed our pass mark on 15 acceptors, whose depths were 0.20 eV from measured ones on average (75% of the mean depth), and mostly too large. Localised holes have come out as much as 0.8 eV too deep, which for Zn in Ga₂O₃ was 108% of the measured depth. Formation energies were checked only for 8 interstitial 3d metals in Si, and were 0.43 eV (16%) from measured ones on average, and mostly too low.", "formation_energies": "They are VASP's, all lowered by 0.04 eV, which is our DFT code's difference from it on single points at a charge of −1, each with its own elements. That is because VASP's PAW files here are lighter."}, "values": {"host_band_gap_in_HSE06_eV": 6.25, "stable_charges": [0, -1], "further_charges_may_be_stable": true, "transition_levels": [{"charges": "0/-1", "rests_on": "the carrier's orbital in the distorted cell without it, which avoids self-interaction", "above_valence_band_eV": 1.7, "below_conduction_band_eV": 4.55, "kind": "hole localised at the defect"}], "formation_energy_with_fermi_level_at_valence_band_top_eV": {"0": 2.7, "-1": 4.4, "-2": 11.19}, "formation_energy_with_fermi_level_in_mid_gap_eV": 1.28, "growth_for_these_energies": {"favours_the_defect": "most", "chemical_potentials_from_elements_at_0_K_eV": {"Zn": -2.19, "Y": -8.05}, "in_equilibrium_with": ["O₂ gas at 1000 K and 1 bar", "solid ZnAl₂O₄ from the Materials Project", "solid YAlO₃ from the Materials Project"]}, "unpaired_electrons": {"0": 1, "-1": 0}, "capture_of_a_carrier": {"charge_before": 0, "captures": "electron", "zero_phonon_line_eV": 4.55, "relaxation_energy_eV": 1.28, "mean_phonon_energy_meV": 65, "huang_rhys_factor": 19.6, "classical_barrier_to_nonradiative_capture_eV": 2.1, "emission_peak_if_radiative_eV": 3.27, "emission_width_at_300_K_eV": 0.74}}, "bader_charges": {"method": "Bader's partition of r²SCAN's density in our DFT code, on VASP's structures and spins, in units of e. They are usually much smaller than formal charges.", "by_the_cell's_charge": {"−1": {"guest": 1.37, "atom_that_it_replaces": 2.25, "nearest_neighbours": [{"element": "O", "count": 8, "mean_charge": -1.63, "in_the_perfect_crystal": -1.64}]}}}, "second_code": {"method": "Our DFT code repeated the stable states in r²SCAN as single points on VASP's structures and spins, with its own PAW files and its own energies of the elements. It then searched each for a lower electronic state, with the spin free and the atoms held. The structures, the band edges, any change in a larger supercell and any hydrogen-like estimate are taken from the first calculation, so those aren't checked. For a localised carrier only the closed shell at its structure was repeated, since its energy is taken from that.", "levels_above_valence_band": {"(0/−1)": {"VASP_eV": 1.7, "dft_eV": 1.7, "difference_as_percent_of_the_gap": 0.0}}, "formation_energy_from_the_elements_in_mid_gap": {"VASP_eV": 7.18, "dft_eV": 7.14, "difference_as_percent": -0.6}, "search_by_charge": {"−1": "It found no state more than 0.05 eV lower."}}}, "HSE06": {"method": {"name": "HSE06 supercell at one k-point, with the atoms relaxed from where r²SCAN left them after a search in PBEsol, and corrected for its size, with r²SCAN's changes of energy in a larger supercell of 160 atoms", "program": "Our DFT code, after the semilocal runs in VASP 6.6.1, with our own scripts for the search, the relaxations and the size correction", "known_error": "As it's run here, 22 levels of single acceptors were 0.12 eV from measured ones on average, or 29% of their mean depth. It gave no value for 2 more, which may be the harder ones. The tests of the method as it's run here weren't blind: the calculation, and our rules for which values count, were refined after results on those cases had been seen, though nothing was fitted to them. It usually binds a localised hole less deeply than the study in r²SCAN does."}, "values": {"host_band_gap_eV": 6.28, "stable_charges": [2, 1, 0, -1], "further_charges_may_be_stable": true, "transition_levels": [{"charges": "+2/+1", "above_valence_band_eV": 0.45, "below_conduction_band_eV": 5.84}, {"charges": "+1/0", "above_valence_band_eV": 0.73, "below_conduction_band_eV": 5.56}, {"charges": "0/-1", "above_valence_band_eV": 1.13, "below_conduction_band_eV": 5.16}], "capture_of_a_carrier": {"charge_before": 0, "captures": "electron", "zero_phonon_line_eV": 5.16, "relaxation_energy_eV": 1.31, "mean_phonon_energy_meV": 67, "huang_rhys_factor": null, "classical_barrier_to_nonradiative_capture_eV": 2.83, "emission_peak_if_radiative_eV": 3.85, "emission_width_at_300_K_eV": 0.75}}}, "DD-RSH-CAM": {"method": {"name": "DD-RSH-CAM supercell at one k-point, with the atoms relaxed from where r²SCAN left them after a search in PBEsol, and corrected for its size, with r²SCAN's changes of energy in a larger supercell of 160 atoms", "program": "Our DFT code, after the semilocal runs in VASP 6.6.1, with our own scripts for the search, the relaxations and the size correction", "known_error": "As it's run here, 20 levels of single acceptors were 0.53 eV from measured ones on average, or 122% of their mean depth, and mostly too deep. We count that as a miss. It gave no value for 4 more, which may be the harder ones. The tests of the method as it's run here weren't blind: the calculation, and our rules for which values count, were refined after results on those cases had been seen, though nothing was fitted to them. Localised holes have come out over 1 eV too deep, which for Li in MgO is over 150% of the measured depth."}, "values": {"host_band_gap_eV": 8.08, "stable_charges": [2, 1, 0, -1], "further_charges_may_be_stable": true, "transition_levels": [{"charges": "+2/+1", "above_valence_band_eV": 1.43, "below_conduction_band_eV": 6.65}, {"charges": "+1/0", "above_valence_band_eV": 2.08, "below_conduction_band_eV": 6.0}, {"charges": "0/-1", "above_valence_band_eV": 2.56, "below_conduction_band_eV": 5.52}]}}}, "formation_energy_from_the_elements_in_mid_gap": {"about": "The guest comes from its element at 0 K, and any atom that it replaces returns to its own, so no compound limits their chemical potentials. The Fermi level is in the middle of HSE06's gap, and each method has its own lowest charge there. The elements have r²SCAN's structures and magnetic orders in each method, but for weak moments and moves worth under 0.05 eV, and any change that r²SCAN found in a larger supercell is added in each. Unless it's noted otherwise, the r²SCAN and rev-vdW-DF2 values are VASP's, shifted by our DFT code's difference from it on single points in r²SCAN. The HSE06 value comes from the same code and supercells as its levels, with no dispersion forces. The rev-vdW-DF2 value comes from single points in VASP on r²SCAN's structures and spins, at each charge within 0.5 eV of the lowest in r²SCAN. HSE06's and rev-vdW-DF2's formation energies haven't been checked against measurements. HSE06's value rests on elemental Y, and a hybrid is poorly suited to a metal with partly filled d bands.", "r²SCAN": {"program": "VASP, shifted towards our DFT code", "charge": -1, "energy_eV": 7.14}, "HSE06": {"program": "our DFT code", "charge": -1, "energy_eV": 7.01, "by_charge_with_fermi_level_at_valence_band_top_eV": {"+2": 7.86, "+1": 8.3, "0": 9.03, "−1": 10.16}}, "rev-vdW-DF2": {"program": "VASP, shifted towards our DFT code", "charge": -1, "energy_eV": 6.92}, "agreement": {"on_the_sign": "they agree", "spread_eV": 0.22, "spread_as_percent_of_the_mean_size": 3}}, "explaining_quantities": {"about": "These are for the first supercell, and the charges that came out stable, except those whose energy is only an estimate. Each functional relaxes from the last one's structure, and stops once it's predicted to gain under 8 meV more (16 in r²SCAN, after its first step), so distances may be a few hundredths of an Å off its own minimum, or still the last one's. One k-point can split bonds that should be equal, by as much as 6% for a soft centre in a narrow gap, and so a splitting of that size doesn't show a real distortion. A guest's move off its site may be false too. Orbitals are Kohn–Sham ones at the supercell's one k-point, which misses the band edges, and count from that functional's own valence-band top with no correction for the cell's charge, so they aren't transition levels. The nearest atoms needn't all be bonded.", "host_band_edges_on_r²SCAN's_structure_with_the_mean_potentials_aligned": {"r²SCAN": {"valence_band_top_eV": 0.0, "conduction_band_bottom_eV": 5.12}, "HSE06": {"valence_band_top_eV": -0.83, "conduction_band_bottom_eV": 5.42}}, "host_static_permittivity_in_r²SCAN_principal_values": [11.2, 11.2, 11.2], "r²SCAN": {"moments_and_shares": "within VASP's atomic spheres", "nearest_atoms_of_the_replaced_atom_Å": {"O": [2.31, 2.31, 2.31, 2.31, 2.44, 2.44, 2.44, 2.44]}, "by_charge": {"0": {"nearest_atoms_Å": {"O": [2.06, 2.1, 2.13, 2.15, 2.21, 2.84, 2.97], "Al": [2.8]}, "guest_off_its_site_Å": 0.55, "largest_move_of_a_host_atom_Å": 0.25, "percent_of_the_trapped_carrier_on_the_guest": 1}, "-1": {"no_atom_moved_in_this_functional": true, "nearest_atoms_Å": {"O": [2.22, 2.23, 2.23, 2.24, 2.52, 2.54, 2.55, 2.58]}, "guest_off_its_site_Å": 0.02, "largest_move_of_a_host_atom_Å": 0.11, "the_cell's_moment_μB": 0, "highest_filled_orbital": {"eV": 0.29, "percent_on_the_guest": 11}, "lowest_empty_orbital": {"eV": 5.39, "percent_on_the_guest": 1}}}}, "HSE06": {"moments_and_shares": "Hirshfeld's and Voronoi's, in our DFT code", "nearest_atoms_of_the_replaced_atom_Å": {"O": [2.3, 2.3, 2.31, 2.31, 2.44, 2.44, 2.44, 2.44]}, "by_charge": {"+2": {"nearest_atoms_Å": {"O": [2.02, 2.11, 2.11, 2.13, 2.34, 2.79, 2.8, 2.85]}, "guest_off_its_site_Å": 0.61, "largest_move_of_a_host_atom_Å": 0.79, "the_cell's_moment_μB": 1, "moment_on_the_guest_μB": 0.0, "highest_filled_orbital": {"eV": 0.08, "percent_on_the_guest": 5}, "lowest_empty_orbital": {"eV": 1.75, "percent_on_the_guest": 1}}, "+1": {"nearest_atoms_Å": {"O": [2.03, 2.09, 2.1, 2.13, 2.27, 2.8], "Al": [2.84, 3.0]}, "guest_off_its_site_Å": 0.62, "largest_move_of_a_host_atom_Å": 0.35, "the_cell's_moment_μB": 2, "moment_on_the_guest_μB": 0.0, "highest_filled_orbital": {"eV": 0.09, "percent_on_the_guest": 7}, "lowest_empty_orbital": {"eV": 1.88, "percent_on_the_guest": 0}}, "0": {"nearest_atoms_Å": {"O": [2.07, 2.11, 2.14, 2.16, 2.21, 2.83, 2.98], "Al": [2.81]}, "guest_off_its_site_Å": 0.53, "largest_move_of_a_host_atom_Å": 0.23, "the_cell's_moment_μB": 1, "moment_on_the_guest_μB": 0.0, "highest_filled_orbital": {"eV": 0.2, "percent_on_the_guest": 2}, "lowest_empty_orbital": {"eV": 1.87, "percent_on_the_guest": 1}}, "-1": {"no_atom_moved_in_this_functional": true, "nearest_atoms_Å": {"O": [2.21, 2.22, 2.22, 2.23, 2.52, 2.54, 2.55, 2.58]}, "guest_off_its_site_Å": 0.02, "largest_move_of_a_host_atom_Å": 0.11, "the_cell's_moment_μB": 0, "highest_filled_orbital": {"eV": 0.25, "percent_on_the_guest": 6}, "lowest_empty_orbital": {"eV": 6.58, "percent_on_the_guest": 1}}}}, "DD-RSH-CAM": {"moments_and_shares": "Hirshfeld's and Voronoi's, in our DFT code", "nearest_atoms_of_the_replaced_atom_Å": {"O": [2.3, 2.3, 2.3, 2.3, 2.46, 2.46, 2.46, 2.46]}, "by_charge": {"+3": {"is_settled": false, "nearest_atoms_Å": {"O": [1.98, 1.98, 2.08, 2.08, 2.74, 2.76, 2.93, 2.93]}, "guest_off_its_site_Å": 0.74, "largest_move_of_a_host_atom_Å": 0.77, "the_cell's_moment_μB": 2, "moment_on_the_guest_μB": 0.01, "highest_filled_orbital": {"eV": -0.09, "percent_on_the_guest": 0}, "lowest_empty_orbital": {"eV": 4.37, "percent_on_the_guest": 2}}, "+2": {"nearest_atoms_Å": {"O": [2.0, 2.11, 2.11, 2.14, 2.33, 2.82, 2.86], "Al": [2.85]}, "guest_off_its_site_Å": 0.64, "largest_move_of_a_host_atom_Å": 0.84, "the_cell's_moment_μB": 1, "moment_on_the_guest_μB": 0.0, "highest_filled_orbital": {"eV": 0.05, "percent_on_the_guest": 2}, "lowest_empty_orbital": {"eV": 4.53, "percent_on_the_guest": 2}}, "+1": {"nearest_atoms_Å": {"O": [2.01, 2.08, 2.1, 2.14, 2.27, 2.84], "Al": [2.83, 2.97]}, "guest_off_its_site_Å": 0.67, "largest_move_of_a_host_atom_Å": 0.31, "the_cell's_moment_μB": 2, "moment_on_the_guest_μB": 0.0, "highest_filled_orbital": {"eV": 0.05, "percent_on_the_guest": 4}, "lowest_empty_orbital": {"eV": 4.47, "percent_on_the_guest": 1}}, "0": {"nearest_atoms_Å": {"O": [2.04, 2.12, 2.13, 2.15, 2.21, 2.86], "Al": [2.8, 3.03]}, "guest_off_its_site_Å": 0.6, "largest_move_of_a_host_atom_Å": 0.22, "the_cell's_moment_μB": 1, "moment_on_the_guest_μB": 0.0, "highest_filled_orbital": {"eV": 0.22, "percent_on_the_guest": 1}, "lowest_empty_orbital": {"eV": 4.57, "percent_on_the_guest": 2}}, "-1": {"nearest_atoms_Å": {"O": [2.2, 2.21, 2.21, 2.22, 2.54, 2.56, 2.58, 2.6]}, "guest_off_its_site_Å": 0.02, "largest_move_of_a_host_atom_Å": 0.11, "the_cell's_moment_μB": 0, "highest_filled_orbital": {"eV": 0.2, "percent_on_the_guest": 3}, "lowest_empty_orbital": {"eV": 8.39, "percent_on_the_guest": 1}}}}}, "structure": {"host": {"relaxed_in": "r²SCAN", "relaxed_by": "our DFT code", "cell": {"a": 12.01}, "sites": [["Y", "24c", 0.125, 0, 0.25], ["Al", "16a", 0, 0, 0], ["Al", "24d", 0.375, 0, 0.25], ["O", "96h", 0.0307, 0.0504, 0.649]], "starting_structure": "a measured one from the Crystallography Open Database"}, "defect_in_r²SCAN": {"supercell_vectors_Å": [[6.005, 6.005, -6.005], [6.005, 6.005, 6.005], [6.005, -6.005, -6.005]], "the_16_nearest_atoms_from_the_guest_by_charge_Å": {"0": [["O", -0.12, 2.05, 0.18], ["O", 1.86, 0.64, -0.74], ["O", -1.6, -1.03, 0.96], ["O", -1.6, 0.19, -1.43], ["O", 0.49, -0.08, 2.15], ["Al", -2.75, -0.46, -0.25], ["O", 2.18, -1.76, 0.41], ["O", 0.47, -0.84, -2.81], ["O", -0.06, -2.95, -0.6], ["Al", 1.66, 2.54, -0.21], ["Al", -1.31, -0.45, 2.75], ["Al", -1.36, 2.6, 1.29], ["Al", 3.17, -0.41, -0.26], ["Y", -1.32, 2.54, -1.74], ["O", -1.92, 1.34, 2.39], ["Al", 1.7, 1.05, 2.77]], "-1": [["O", -1.78, -0.62, 1.18], ["O", 1.78, -1.2, 0.59], ["O", 1.77, 1.19, -0.63], ["O", -1.77, 0.61, -1.22], ["O", 0.29, 0.39, 2.47], ["O", -0.29, 2.5, 0.37], ["O", -0.29, -2.5, -0.41], ["O", 0.29, -0.4, -2.53], ["Al", 2.92, 0.0, -0.02], ["Al", -2.92, 0.0, -0.02], ["Al", -1.47, 0.01, 2.96], ["Al", 1.47, 2.98, -0.01], ["Al", 1.47, -2.99, -0.03], ["Al", -1.47, -0.02, -3.0], ["Y", 1.48, -1.49, 2.95], ["Y", -1.48, -2.98, 1.46]]}}}, "notes": {"on all the methods": ["Charges from +3 to −3 were calculated, in a supercell of 80 atoms whose images lie 10.4 Å apart. There, at one mean-value k-point, away from Γ, VASP relaxed 84 defect structures with PBEsol, and then, with r²SCAN, the best at each charge that the defect held. A relaxation stops, often at its first step in the second functional, once it is predicted to gain under 4 meV more in the first or 8 meV in the second (16 after its first step), and that gain is counted. One that runs out of steps may have up to 50 meV left. The size correction (after Kumagai and Oba) uses a static permittivity of 11.2. Of the structures in PBEsol, 36 began from random distortions, at charges of +3, +2, +1, 0 and −1, and 17 of these came to no usable end. Where PBEsol left other forms near the best there, the lowest few were relaxed in r²SCAN too. Last, nine in PBEsol began from the best structure of a nearby charge. That stage found no clearly lower state that is counted. Since the first supercell's size can decide between close structures, one more of them, at a charge of −1, was relaxed in r²SCAN in a larger one too. No clearly lower state came of that.", "Only the nearest neighbours are listed, so longer bonds may be left out.", "Every value leaves out spin–orbit coupling, which in r²SCAN hardly changes the host's gap.", "The host was relaxed with its symmetry kept. On a coarser k-mesh that both codes took, VASP's gap with the supercell's PAW files differs from our DFT code's in HSE06 by +0.012 eV (+0.2%).", "DD-RSH-CAM's share of exact exchange comes from the electronic permittivity in r²SCAN, and wasn't made self-consistent. Fitted to the screening in the random-phase approximation on r²SCAN's bands, its inverse range is 1.45 Å⁻¹.", "The search can still miss a lower structure. In 91 settled defects of a random sample, twelve further random starting structures at each charge that they held lowered the least energy at some Fermi level by over 0.1 eV in 11, in r²SCAN's first supercell. The median of those falls was 0.4 eV (17% of the gap), and the largest 1.9 eV. Counting unstable charges too, 27 of 424 states fell by over 0.1 eV. This record's values include no such further random structures.", "To scale any error here, 0.1 eV is 1.6% of this crystal's gap in HSE06. The tests and other runs of ours that the methods' notes cite mostly used earlier builds of the programs."], "on r²SCAN": ["Aligned by the mean electrostatic potential, HSE06's valence-band top lies 0.83 eV below r²SCAN's, and its conduction-band bottom 0.31 eV above r²SCAN's, whose gap is 5.12 eV with the supercell's settings. Unless it is said below, a deep level stays put while those edges move, so its depth changes by that edge's shift.", "With r²SCAN, VASP also relaxed the states that are stable or nearly so in a larger supercell, of 160 atoms whose images lie 12.0 Å apart, and corrected them likewise. That changed their energies by +0.01 eV at 0 with the hole trapped and 0.00 eV at −1. The results include those changes, while the structures and the relaxation that follows a capture are the first cell's. Any other charge takes the change of the nearest one that was repeated without a trapped carrier. Counting from the valence-band top, the first cell alone gave (0/−1) at 1.71 eV.", "At the level (0/−1) the hole is localised on a single O (one with 2 Al, 1 Y and 1 Zn neighbours). Its energy is taken from the orbital that it empties, in the distorted cell with that orbital filled, since r²SCAN would spread it out, and moves with the valence-band top from r²SCAN to HSE06. It isn't known whether the defect can turn positive, since no starting structure put a second hole into the first one's distortion.", "At a charge of −1, it has 8 O at 2.22 to 2.58 Å, where Y had 8 O at 2.31 to 2.44 Å. At a charge of 0 the defect has the localised hole. 74% of its orbital is on one O. The O's 2 bonds to Al, of 1.77 to 1.91 Å, lengthen by 0.05 Å, its bond to Zn, of 2.23 Å, lengthens by 0.61 Å, and its bond to Y, of 2.40 Å, lengthens by 0.10 Å. The O moves 0.33 Å relative to those neighbours.", "At a charge of 0 the defect can capture an electron from the conduction-band bottom, which frees 4.55 eV. The atoms then move, by 4.7 amu^½ Å in mass-weighted distance, and give 1.28 eV to phonons, so the emission peaks at 3.27 eV. Of that relaxation, 0.40 eV is the correction for the cell's size, mostly for the ions' polarisation beyond it. The motion and its forces are only those within the cell. By the forces that set off that motion, the phonons' mean energy is 65 meV, and so the Huang–Rhys factor is 20. That makes the band 0.68 eV wide at half its height in the cold, and 0.74 eV at 300 K. The two states' parabolas cross 2.1 eV up, which is the classical barrier to capture without light. Any error in HSE06's gap passes into these energies. Stiff modes rule the phonons' mean energy, so the Huang–Rhys factor is a lower bound. The electron is taken from its band's edge, though by this method it first traps itself in this crystal, by perhaps 0.25 eV, which would lower the zero-phonon line by as much. In our tests of an earlier version of this method in GaN, emission peaks were 0.15 to 0.9 eV too low, or 4 to 26% of its gap.", "At a charge of +1, r²SCAN's own state would be stable. It is left out, since this method can't put a further hole's energy on the same footing as the trapped first one's, so the defect may well turn positive.", "These further numbers aren't settled. States at a charge of +3, +2 and +1 aren't counted, since this method can't put a further, loosely held hole on the same footing as the trapped first one. If they are counted, then by r²SCAN's own states, at +3, +2, +1, 0, −1, −2 and −3, without the trapped one, (+3/+2) lies 0.13 eV above the valence-band top, (+2/+1) lies 0.13 eV above the valence-band top and (+1/0) lies 0.91 eV above the valence-band top.", "By this method a hole also traps itself in the perfect crystal, by 0.66 eV, so no more than the rest of its depth binds it to the defect.", "With the Fermi level at the valence-band top, the formation energy is 18.04 eV at a charge of −3. By these runs that charge is never stable, and in a larger cell the defect may not keep it.", "O₂ is taken as no richer than at 1000 K and 1 bar, and all else is at 0 K. With the Fermi level less than 1.85 eV below the conduction-band bottom its energy is below zero, so it would form until it had pushed the Fermi level back.", "HSE06 often makes so wide a gap too narrow, by a few tenths of an eV or, in the widest, by over 2 eV, so levels may lie further from one edge or both than is given, and one just inside the true gap may be missed. The edges' error also passes into the formation energies of charged states, and of those with a shallow or localised carrier.", "The chemical potentials rest on energies at 0 K in r²SCAN, by our DFT code, of the elements, the host and any competing phases, each relaxed within its symmetry and searched for lower magnetic states in small cells. Those phases were picked from lists of known and predicted crystals by earlier calculations and learned potentials' estimates, so one may have been missed. Unmeasured cells that seem to be only the host with a little of the guest weren't counted."], "on HSE06": ["Our DFT code then relaxed the perfect cell and eight of the defect's structures in HSE06, on the same lattice. The perfect cell's atoms moved by up to 0.01 Å, which gained 0.02 eV, and the defect's structures were given the same moves beforehand. The valence-band top and the gap of 6.28 eV are HSE06's by our DFT code for the crystal's own cell, whose atoms were relaxed likewise, but on a k-mesh and with its symmetry kept. That widened the gap by 0.03 eV.", "At each structure's end our DFT code searched for a lower electronic state, with the net spin free. The atoms were held in that search, so it can miss a state that is lower only once they have moved. For the states that count it found none more than 0.03 eV lower.", "With r²SCAN, VASP also relaxed the states that are stable or nearly so in a larger supercell, of 160 atoms whose images lie 12.0 Å apart, and corrected them likewise. That changed their energies by +0.01 eV at 0 and 0.00 eV at −1. HSE06 wasn't run in that cell, and its energies at those charges are given the same changes. Any other charge takes the change of the nearest one that was repeated without a trapped carrier. Where its own hole is spread and not trapped, that state takes the change of the one without it.", "As the Fermi level rises through the gap, the defect's charge goes from +2 to +1, then 0, then −1. (+2/+1) lies 0.45 eV above the valence-band top and 5.84 eV below the conduction-band bottom. (+1/0) lies 0.73 eV above the valence-band top and 5.56 eV below the conduction-band bottom. (0/−1) lies 1.13 eV above the valence-band top and 5.16 eV below the conduction-band bottom.", "Counting from the valence-band top, the study from r²SCAN's energies, in HSE06's gap of 6.25 eV on r²SCAN's structure, has (0/−1) at 1.70 eV. That study's energy at a charge of 0 isn't plain r²SCAN's, whose self-interaction tends to spread a carrier. The trapped hole's energy is taken from its orbital, as calculated in the same structure without that carrier.", "At a charge of −1, it has 8 O at 2.21 to 2.58 Å, where Y had 8 O at 2.30 to 2.44 Å. At a charge of 0, with one unpaired electron and 74% of the atoms' spin on one O, it has 5 O at 2.07 to 2.21 Å, where Y had 8 O at 2.30 to 2.44 Å (of which 3 O are now 2.83 to 3.02 Å away), and lies 0.5 Å off the site. At a charge of +1, with two unpaired electrons and 71% of the atoms' spin on two O, it has 5 O at 2.03 to 2.27 Å, where Y had 8 O at 2.30 to 2.44 Å (of which 3 O are now 2.80 to 3.25 Å away), and lies 0.6 Å off the site. At a charge of +2, with one unpaired electron and 75% of the atoms' spin on one O, it has 5 O at 2.02 to 2.34 Å, where Y had 8 O at 2.30 to 2.44 Å (of which 3 O are now 2.79 to 2.85 Å away), and lies 0.6 Å off the site, and 2 O atoms have moved 0.7 to 0.8 Å off their sites, and two O have formed a bond of 1.48 Å.", "The defect's own relaxation in HSE06 gained 0.37 eV at +3, 0.37 eV at +2, 0.52 eV at +1, 0.02 eV at 0, 0.00 eV at −1, 0.03 eV at −2 and 0.02 eV at −3. With self-interaction taken out, the study in r²SCAN traps a hole 1.70 eV from the valence-band top, at a charge of 0. Methods can differ by half an eV or more on such a carrier, even on one structure.", "At a charge of 0 the defect can capture an electron from the conduction-band bottom, which frees 5.16 eV. The atoms then move, by 4.7 amu^½ Å in mass-weighted distance, and give 1.31 eV to phonons, so the emission peaks at 3.85 eV. Of that relaxation, 0.38 eV is the correction for the cell's size, mostly for the ions' polarisation beyond it. The motion and its forces are only those within the cell. By the forces that set off that motion, the phonons' mean energy is 67 meV. That makes the band 0.70 eV wide at half its height in the cold, and 0.75 eV at 300 K. The two states' parabolas cross 2.8 eV up, which is the classical barrier to capture without light. Any error in HSE06's gap passes into these energies. Stiff modes rule the phonons' mean energy, and far softer ones the atoms' motion, so that Huang–Rhys factor can't be trusted. This hybrid's light, as it's calculated here, wasn't checked against measurement.", "No starting structure put a second hole into the first one's distortion, so a state with two may lie lower than any here, which would deepen its level or add one.", "HSE06 often makes so wide a gap too narrow, by a few tenths of an eV or, in the widest, by over 2 eV, so levels may lie further from one edge or both than is given, and one just inside the true gap may be missed.", "The search can miss holes that are trapped on separate anions, and the hybrid was given a further start for them only where its notes say so, on one choice of atoms. So a state with several holes may lie lower than any here, by some tenths of an eV or more, which would move or add levels on the valence band's side.", "At a charge of +2, some of the holes are in a bond between the host's own O atoms. In HSE06 the lowest such bond that we found in the perfect crystal, calculated likewise, has its own level (+2/0) 0.34 eV above the valence-band top. To move two of the defect's holes into one far away would cost 0.43 eV at +2 (by that bond's energy in the first supercell)."], "on DD-RSH-CAM": ["Our DFT code then relaxed the perfect cell and eight of the defect's structures in DD-RSH-CAM, on the same lattice. The perfect cell's atoms moved by up to 0.02 Å, which gained 0.08 eV, and the defect's structures were given the same moves beforehand. The valence-band top and the gap of 8.08 eV are DD-RSH-CAM's by our DFT code for the crystal's own cell, whose atoms were relaxed likewise, but on a k-mesh and with its symmetry kept. That widened the gap by 0.01 eV. DD-RSH-CAM's share of exact exchange falls from 100% at short range to 29% at long range, which is the inverse of the crystal's electronic permittivity, and is half way between at 0.3 Å.", "At a charge of +3, some of the holes are in a bond between the host's own O atoms. In DD-RSH-CAM the lowest such bond that we found in the perfect crystal, calculated likewise, has its own level (+2/0) 1.56 eV above the valence-band top. The defect's state in DD-RSH-CAM lies 0.52 eV higher than it would with such holes in such bonds far away (by that bond's energy in the first supercell), so that method counts no charge from +3 up. Whether a charge more positive than +2 is stable isn't known.", "At each structure's end our DFT code searched for a lower electronic state, with the net spin free. The atoms were held in that search, so it can miss a state that is lower only once they have moved. For the states that count it found none more than 0.03 eV lower.", "With r²SCAN, VASP also relaxed the states that are stable or nearly so in a larger supercell, of 160 atoms whose images lie 12.0 Å apart, and corrected them likewise. That changed their energies by +0.01 eV at 0 and 0.00 eV at −1. DD-RSH-CAM wasn't run in that cell, and its energies at those charges are given the same changes. Any other charge takes the change of the nearest one that was repeated without a trapped carrier. Where its own hole is spread and not trapped, that state takes the change of the one without it.", "Counting from the valence-band top, the study from r²SCAN's energies, in HSE06's gap of 6.3 eV, has (0/−1) at 1.70 eV. That puts (0/−1) 4.55 eV below HSE06's conduction-band bottom. That study's energy at a charge of 0 isn't plain r²SCAN's, whose self-interaction tends to spread a carrier. The trapped hole's energy is taken from its orbital, as calculated in the same structure without that carrier.", "At a charge of −1, it has 8 O at 2.20 to 2.60 Å, where Y had 8 O at 2.30 to 2.46 Å. At a charge of 0, with one unpaired electron and 83% of the atoms' spin on one O, it has 5 O at 2.04 to 2.21 Å, where Y had 8 O at 2.30 to 2.46 Å (of which 3 O are now 2.86 to 3.12 Å away), and lies 0.6 Å off the site. At a charge of +1, with two unpaired electrons and 83% of the atoms' spin on two O, it has 5 O at 2.01 to 2.27 Å, where Y had 8 O at 2.30 to 2.46 Å (of which 3 O are now 2.84 to 3.26 Å away), and lies 0.7 Å off the site. At a charge of +2, with one unpaired electron and 85% of the atoms' spin on one O, it has 5 O at 2.00 to 2.33 Å, where Y had 8 O at 2.30 to 2.46 Å (of which 3 O are now 2.82 to 2.89 Å away), and lies 0.6 Å off the site, and 2 O atoms have moved 0.7 to 0.8 Å off their sites, and two O have formed a bond of 1.45 Å.", "The defect's own relaxation in DD-RSH-CAM gained 0.94 eV at +3, 0.99 eV at +2, 1.22 eV at +1, 0.06 eV at 0, 0.01 eV at −1, 0.04 eV at −2 and 0.03 eV at −3. With self-interaction taken out, the study in r²SCAN traps a hole 1.70 eV from the valence-band top, at a charge of 0. Methods can differ by half an eV or more on such a carrier, even on one structure.", "Of that relaxation, 0.40 eV is the correction for the cell's size, mostly for the ions' polarisation beyond it. The motion and its forces are only those within the cell. By the forces that set off that motion, the phonons' mean energy is 68 meV. That makes the band 0.74 eV wide at half its height in the cold, and 0.80 eV at 300 K. The two states' parabolas cross 2.8 eV up, which is the classical barrier to capture without light. Any error in DD-RSH-CAM's gap passes into these energies. Stiff modes rule the phonons' mean energy, and far softer ones the atoms' motion, so that Huang–Rhys factor can't be trusted. This hybrid's light, as it's calculated here, wasn't checked against measurement.", "No starting structure put a second hole into the first one's distortion, so a state with two may lie lower than any here, which would deepen its level or add one.", "In our tests on oxides of Zn, Cd or main-group metals, DD-RSH-CAM's gap was usually wider than the measured one, in nine of them by 0.7 eV on average. So this gap may be too wide, and levels may lie nearer one edge or both than is given.", "The search can miss holes that are trapped on separate anions, and the hybrid was given a further start for them only where its notes say so, on one choice of atoms. So a state with several holes may lie lower than any here, by some tenths of an eV or more, which would move or add levels on the valence band's side.", "At a charge of +2, some of the holes are in a bond between the host's own O atoms. In DD-RSH-CAM the lowest such bond that we found in the perfect crystal, calculated likewise, has its own level (+2/0) 1.56 eV above the valence-band top. To move two of the defect's holes into one far away would cost 0.34 eV at +2 (by that bond's energy in the first supercell)."]}, "run_times": ["HSE06 single point, with a search for lower states, in our DFT code, 2 runs (80 atoms): 90 to 205 s each on 8 vCPUs (AMD EPYC).", "HSE06 relaxation, with a search for lower states, in our DFT code, 9 runs (80 atoms): 130 to 3,925 s each on 8 vCPUs (AMD EPYC, Intel Xeon).", "HSE06 band edges of the host in our DFT code (80 atoms): 66 s on 16 vCPUs (AMD EPYC).", "HSE06 relaxation of the host's own cell in our DFT code (80 atoms): 94 s on 8 vCPUs (AMD EPYC).", "HSE06 band edges of the host in our DFT code (80 atoms): 434 s on 8 vCPUs (Intel Xeon).", "DD-RSH-CAM single point, with a search for lower states, in our DFT code, 2 runs (80 atoms): 202 to 325 s each on 8 vCPUs (AMD EPYC, Intel Xeon).", "DD-RSH-CAM relaxation, with a search for lower states, in our DFT code, 9 runs (80 atoms): 237 to 5,302 s each on 8 vCPUs (AMD EPYC, Intel Xeon).", "DD-RSH-CAM band edges of the host in our DFT code (80 atoms): 80 s on 16 vCPUs (AMD EPYC).", "DD-RSH-CAM relaxation of the host's own cell in our DFT code (80 atoms): 570 s on 8 vCPUs (Intel Xeon).", "DD-RSH-CAM band edges of the host in our DFT code (80 atoms): 540 s on 8 vCPUs (Intel Xeon).", "HSE06 single point of a reference in our DFT code, 2 runs (2 atoms): 28 to 32 s each on 8 vCPUs (AMD EPYC).", "r²SCAN single point, with a search for lower states, in our DFT code, 3 runs (80 atoms): 33 to 56 s each on 8 vCPUs (AMD EPYC, Intel Xeon).", "r²SCAN single point of a reference in our DFT code, 2 runs (2 atoms): 6 to 11 s each on 8 vCPUs (AMD EPYC, Intel Xeon)."]}